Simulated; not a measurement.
{"material": "amorphous SiO₂/largely crystalline HfO₂ with an oxide layer of Bi, at 10.9×10¹⁴ cations/cm²", "family": "thinner and thicker dipole layers between amorphous silica and largely crystalline hafnia", "design": {"dopant": "Bi", "codopant": null, "share": 50, "cations": 12}, "added_cations_1e14_per_cm2": {"Bi": 10.88}, "method": "Learned potentials made this structure. NEP89 quenched the two films, and PET-MAD relaxed them, and then, with every mass set to 25 u, melted the middle of the stack at 5000 K, held it at 3200 K for 4.5 ps, cooled it to 1400 K in 9 ps and then to 100 K, and relaxed it. r²SCAN at 500 eV (PAW, Γ point, dipole correction) then relaxed it for up to 12 steps, towards 0.12 eV/Å. Atoms tagged 0 stayed where the potentials put them, and those tagged 2 moved as one body. The undoped stacks' and crystalline oxides' values were calculated beforehand in the DFT code, with the same PAW files. A threshold shift is the vacuum step of a blank, which is the same stack with a layer of HfO₂, less this stack's. The blank's layer has as many cations as this one. What HSE06 adds to the blank is taken from a blank with eight. No cell was tested for whether bonds still join the silica to the hafnia.", "check_against_measurements": "At this dose the method failed its check. With La, Al and Y, mean shifts from the blank were 0.37 V off, where predicting no shift gives 0.29, though the three came out in the measured order. From the stack with no layer, which wasn't the check's zero, they were 0.20 V off. The measured values were interpolated or scaled from other doses, and the other elements and quantities are unchecked at this one. No measured shift was compared for Bi.", "limits": "There is no silicon channel, gate metal or fixed charge, and the layer was put at the interface by hand. The potentials have no explicit long-range electrostatics. PET-MAD's energies favour large dipoles more than r²SCAN's do, so it probably exaggerates differences between layers. The slab's free faces can set its gap. The melt's height is fixed by an assumed volume for each oxide, which the added thickness mostly repeats.", "note": "This is one small glass. Its step scatters from glass to glass by 0.6 to 1.2 V, depending on the layer, so only the mean of many is a prediction. A state's shares are as the DFT code divides it among the atoms, and another division would give other shares.", "zero_of_the_shifts": "The blank only adds HfO₂ to HfO₂, which should shift nothing, yet its vacuum step lies 0.41 ± 0.05 V from that of the stack with no layer, for an unknown cause. So the zero of these shifts is unsure by about that much, and those from the blank were mostly more negative than the measured ones.", "threshold_shift_of_all_cells_V": {"mean": -0.987, "standard_error": 0.062, "cells": 127, "mean_from_the_stack_with_no_layer": -0.577}, "r2SCAN": {"vacuum_step_hafnia_less_silica_eV": -1.168, "slab_gap_eV": 3.136, "highest_filled_state_shares": {"O": 0.79, "Si": 0.0, "Hf": 0.03, "Bi": 0.18}, "lowest_empty_state_shares": {"O": 0.44, "Si": 0.02, "Hf": 0.03, "Bi": 0.52}, "threshold_shift_V": 0.138, "largest_force_left_eV_per_angstrom": 0.12, "dopants": {"Bi": {"effective_coordination_number": 4.14, "oxygen_bond_angstrom": 2.238, "share_of_its_oxygens_on_Si": 0.24, "share_of_its_oxygens_on_Hf": 0.62}}, "Si_O_Si_bridges": 44, "oxygens_on_one_Si": 8, "O_O_bonds": 0}, "structure_from_the_learned_potentials": {"cell_angstrom": [10.5, 10.5, 31.0], "elements": "O Si O Si O O Si Si O Si O Si O O O O Si O O O O Si Si O O O Si O O O O O Si O O O O Si O O O O Si O O Si Si Si O O O Si O O Si O O O O O O Si Si O O O O O Si Si Si Si O Hf O O Hf O O O Hf Hf O O O Hf O Hf O Hf O O Hf O O O O Hf O O O O O Hf Hf O O Hf Hf O O Hf Hf O Hf O O Hf O O O O O O O O Hf O Hf O Hf O O O O O O Hf O O O Hf Hf Hf Bi Bi O O O O Bi Bi O Bi Bi O O O Bi Bi O O Bi O Bi O Bi O O O O Bi O O", "tags": "001110000111110001010111100110010101011101101011111100110110000000000011112222222112121111212222121111112121222222222121111222211122121211112111111111111111111111111111111111", "positions_angstrom": [[10.264, 2.8, 5.298], [2.263, 7.018, 6.842], [5.383, 5.194, 12.081], [7.094, 0.881, 12.111], [3.402, 7.385, 11.062], [3.798, 2.827, 8.087], [10.419, 5.594, 7.338], [8.931, 3.667, 5.807], [3.517, 6.931, 5.839], [4.444, 8.431, 11.698], [4.314, 0.82, 9.845], [3.938, 2.373, 9.641], [1.274, 6.051, 10.508], [3.552, 9.632, 12.287], [2.628, 7.058, 8.423], [5.298, 7.05, 7.663], [6.586, 6.3, 8.256], [10.109, 9.136, 19.46], [7.691, 7.498, 8.32], [9.228, 6.995, 10.52], [1.378, 5.684, 6.659], [1.401, 1.749, 11.334], [5.092, 1.948, 14.027], [9.032, 2.718, 9.824], [0.527, 0.629, 10.556], [4.754, 1.205, 6.146], [3.985, 2.627, 6.483], [6.879, 0.466, 10.544], [2.007, 1.155, 12.709], [5.816, 10.239, 8.117], [1.142, 0.468, 5.928], [5.342, 7.838, 12.91], [9.658, 3.0, 8.368], [8.974, 4.217, 15.513], [2.437, 2.69, 5.935], [4.059, 0.698, 14.35], [10.167, 6.987, 8.114], [0.22, 7.08, 11.211], [5.176, 3.23, 10.264], [5.724, 1.645, 12.565], [7.506, 3.908, 5.021], [0.796, 8.572, 10.789], [5.618, 10.37, 9.721], [3.308, 9.922, 7.238], [0.304, 2.866, 11.766], [5.055, 7.336, 6.076], [0.326, 9.754, 9.757], [9.078, 7.714, 9.065], [6.316, 5.677, 9.726], [7.425, 10.156, 13.112], [9.318, 9.3, 9.308], [5.164, 4.828, 10.535], [1.452, 8.335, 6.334], [1.031, 9.946, 8.335], [2.739, 6.456, 9.924], [2.512, 2.49, 10.424], [5.306, 8.948, 5.852], [3.703, 5.171, 9.889], [5.318, 8.942, 10.427], [5.923, 6.235, 5.21], [10.247, 4.506, 8.52], [1.723, 9.815, 6.913], [6.281, 4.722, 5.782], [6.855, 5.044, 7.271], [4.933, 3.802, 5.854], [8.547, 2.899, 7.19], [9.44, 5.187, 6.117], [0.447, 2.175, 7.783], [0.943, 2.064, 6.214], [4.836, 10.209, 6.811], [2.87, 10.496, 13.449], [9.197, 3.02, 11.424], [1.402, 5.699, 17.998], [4.253, 9.17, 20.186], [0.627, 6.418, 25.916], [0.622, 8.86, 25.978], [9.376, 2.472, 25.555], [2.373, 6.467, 23.957], [4.122, 6.417, 25.914], [2.374, 1.219, 23.973], [2.373, 7.713, 25.546], [4.236, 1.929, 19.226], [4.056, 2.278, 21.27], [9.373, 9.192, 24.164], [3.836, 1.561, 17.268], [5.876, 2.472, 25.555], [5.245, 8.124, 21.504], [5.916, 1.058, 21.815], [1.491, 8.481, 17.239], [2.162, 6.566, 21.832], [5.87, 6.471, 23.957], [7.993, 7.861, 14.768], [0.626, 5.054, 24.439], [2.374, 3.937, 24.158], [7.624, 8.86, 25.979], [0.624, 3.616, 25.974], [7.639, 10.478, 22.288], [9.374, 7.715, 25.548], [2.852, 0.314, 19.894], [1.256, 0.84, 16.887], [8.205, 7.781, 21.059], [6.986, 2.62, 21.144], [9.203, 4.064, 20.483], [9.396, 6.166, 21.671], [4.124, 10.306, 24.455], [9.19, 0.789, 20.254], [9.376, 6.467, 23.96], [9.896, 5.29, 17.137], [7.625, 10.308, 24.458], [5.875, 3.942, 24.16], [7.625, 1.174, 25.932], [2.374, 2.469, 25.556], [0.624, 10.306, 24.456], [9.378, 3.938, 24.156], [7.627, 5.054, 24.437], [0.627, 1.172, 25.932], [4.122, 8.858, 25.976], [0.81, 7.67, 18.915], [4.125, 1.172, 25.931], [5.371, 3.554, 18.862], [4.081, 5.6, 22.312], [10.209, 6.092, 19.751], [0.634, 5.214, 22.306], [5.875, 9.196, 24.168], [7.628, 3.616, 25.97], [5.874, 1.223, 23.973], [5.873, 7.714, 25.546], [4.099, 10.415, 22.293], [9.538, 9.464, 21.322], [0.609, 0.001, 22.264], [4.124, 5.053, 24.439], [2.373, 9.192, 24.165], [7.63, 5.355, 22.376], [9.375, 1.218, 23.974], [5.501, 0.398, 19.922], [7.622, 6.419, 25.91], [0.305, 7.744, 21.787], [2.379, 1.131, 21.703], [2.548, 7.908, 20.195], [9.632, 7.327, 17.45], [4.123, 3.615, 25.972], [0.787, 4.186, 19.772], [7.287, 3.85, 19.496], [5.854, 6.346, 21.887], [9.3, 2.263, 21.785], [4.126, 5.296, 14.306], [3.891, 4.759, 16.379], [0.181, 6.098, 15.407], [5.254, 8.272, 18.722], [8.644, 10.122, 16.377], [10.417, 4.808, 13.713], [10.098, 8.284, 15.576], [7.801, 2.479, 18.037], [7.308, 7.424, 18.921], [2.84, 9.95, 16.566], [8.362, 1.873, 12.171], [6.316, 1.914, 15.092], [0.043, 3.447, 17.973], [6.962, 3.73, 16.21], [9.489, 1.026, 18.024], [2.045, 9.661, 14.55], [7.976, 5.218, 17.968], [2.173, 2.782, 16.673], [4.131, 3.238, 14.056], [3.633, 5.363, 18.425], [2.369, 5.244, 20.415], [7.042, 6.523, 12.963], [8.852, 4.439, 12.144], [1.025, 2.547, 21.019], [6.185, 5.505, 14.642], [2.622, 3.362, 18.728], [6.962, 9.691, 15.124], [0.054, 6.763, 12.777], [6.427, 5.763, 19.997]]}, "structure_after_r2SCAN": {"cell_angstrom": [10.5, 10.5, 31.0], "elements": "O Si O Si O O Si Si O Si O Si O O O O Si O O O O Si Si O O O Si O O O O O Si O O O O Si O O O O Si O O Si Si Si O O O Si O O Si O O O O O O Si Si O O O O O Si Si Si Si O Hf O O Hf O O O Hf Hf O O O Hf O Hf O Hf O O Hf O O O O Hf O O O O O Hf Hf O O Hf Hf O O Hf Hf O Hf O O Hf O O O O O O O O Hf O Hf O Hf O O O O O O Hf O O O Hf Hf Hf Bi Bi O O O O Bi Bi O Bi Bi O O O Bi Bi O O Bi O Bi O Bi O O O O Bi O O", "tags": "001110000111110001010111100110010101011101101011111100110110000000000011112222222112121111212222121111112121222222222121111222211122121211112111111111111111111111111111111111", "positions_angstrom": [[10.264, 2.8, 5.298], [2.263, 7.018, 6.842], [5.382, 5.19, 12.053], [7.145, 0.886, 12.039], [3.404, 7.374, 11.035], [3.798, 2.827, 8.087], [10.419, 5.594, 7.338], [8.931, 3.667, 5.807], [3.517, 6.931, 5.839], [4.408, 8.467, 11.643], [4.35, 0.836, 9.855], [3.974, 2.386, 9.635], [1.277, 6.04, 10.499], [3.465, 9.673, 12.134], [2.628, 7.058, 8.423], [5.298, 7.05, 7.663], [6.586, 6.3, 8.256], [10.007, 9.479, 19.083], [7.691, 7.498, 8.32], [9.228, 7.002, 10.496], [1.378, 5.684, 6.659], [1.427, 1.789, 11.298], [5.164, 1.944, 13.911], [9.02, 2.705, 9.81], [0.568, 0.638, 10.553], [4.754, 1.205, 6.146], [3.985, 2.627, 6.483], [6.944, 0.462, 10.476], [2.043, 1.259, 12.692], [5.816, 10.239, 8.117], [1.142, 0.468, 5.928], [5.261, 7.917, 12.902], [9.658, 3.0, 8.368], [8.906, 4.32, 15.329], [2.437, 2.69, 5.935], [4.154, 0.675, 14.192], [10.167, 6.987, 8.114], [0.219, 7.088, 11.168], [5.226, 3.242, 10.215], [5.793, 1.706, 12.439], [7.506, 3.908, 5.021], [0.807, 8.572, 10.76], [5.644, 10.382, 9.712], [3.308, 9.922, 7.238], [0.328, 2.906, 11.703], [5.055, 7.336, 6.076], [0.332, 9.766, 9.755], [9.079, 7.73, 9.051], [6.326, 5.692, 9.724], [7.373, 10.143, 13.046], [9.322, 9.316, 9.306], [5.179, 4.834, 10.512], [1.452, 8.335, 6.334], [1.031, 9.946, 8.335], [2.741, 6.436, 9.909], [2.547, 2.524, 10.403], [5.306, 8.948, 5.852], [3.712, 5.16, 9.868], [5.335, 8.955, 10.41], [5.923, 6.235, 5.21], [10.247, 4.506, 8.52], [1.723, 9.815, 6.913], [6.281, 4.722, 5.782], [6.855, 5.044, 7.271], [4.933, 3.802, 5.854], [8.547, 2.899, 7.19], [9.44, 5.187, 6.117], [0.447, 2.175, 7.783], [0.943, 2.064, 6.214], [4.836, 10.209, 6.811], [2.898, 10.548, 13.344], [9.217, 3.025, 11.4], [1.31, 5.931, 17.746], [4.14, 9.367, 19.795], [0.484, 6.643, 25.568], [0.478, 9.085, 25.629], [9.233, 2.697, 25.206], [2.229, 6.692, 23.609], [3.979, 6.642, 25.566], [2.23, 1.445, 23.625], [2.229, 7.938, 25.198], [4.098, 2.166, 18.894], [3.896, 2.479, 20.93], [9.23, 9.417, 23.816], [3.767, 1.786, 16.92], [5.732, 2.697, 25.207], [5.223, 8.404, 21.099], [5.771, 1.228, 21.467], [1.356, 8.635, 17.02], [2.062, 6.763, 21.491], [5.727, 6.696, 23.608], [7.898, 7.961, 14.71], [0.482, 5.279, 24.091], [2.23, 4.163, 23.809], [7.481, 9.085, 25.631], [0.481, 3.841, 25.625], [7.488, 10.652, 21.942], [9.23, 7.941, 25.199], [2.708, 0.494, 19.536], [1.157, 1.023, 16.693], [8.092, 7.977, 20.607], [6.83, 2.818, 20.86], [9.061, 4.282, 20.201], [9.248, 6.347, 21.276], [3.98, 10.531, 24.107], [9.034, 1.034, 19.977], [9.233, 6.693, 23.612], [9.763, 5.48, 16.958], [7.482, 10.533, 24.109], [5.732, 4.167, 23.812], [7.482, 1.399, 25.584], [2.231, 2.694, 25.207], [0.48, 10.531, 24.108], [9.234, 4.163, 23.807], [7.484, 5.279, 24.088], [0.484, 1.398, 25.584], [3.979, 9.083, 25.627], [0.639, 7.883, 18.708], [3.982, 1.397, 25.582], [5.274, 3.734, 18.538], [3.962, 5.87, 21.962], [10.031, 6.224, 19.344], [0.492, 5.443, 21.948], [5.732, 9.421, 23.819], [7.484, 3.842, 25.622], [5.731, 1.449, 23.625], [5.73, 7.939, 25.198], [3.955, 10.612, 21.954], [9.374, 9.7, 20.955], [0.469, 0.175, 21.921], [3.98, 5.279, 24.09], [2.23, 9.418, 23.816], [7.482, 5.593, 22.023], [9.231, 1.444, 23.626], [5.366, 0.606, 19.565], [7.479, 6.644, 25.562], [0.174, 7.938, 21.263], [2.244, 1.295, 21.354], [2.461, 8.096, 19.888], [9.503, 7.54, 17.231], [3.98, 3.84, 25.623], [0.698, 4.357, 19.489], [7.14, 4.044, 19.233], [5.734, 6.611, 21.534], [9.162, 2.494, 21.491], [4.085, 5.357, 13.983], [3.585, 4.883, 16.095], [0.055, 6.251, 15.252], [5.036, 8.448, 18.302], [8.621, 10.286, 16.178], [10.406, 4.845, 13.637], [10.059, 8.422, 15.345], [7.734, 2.711, 17.783], [7.141, 7.574, 18.498], [2.736, 10.119, 16.466], [8.444, 1.836, 12.157], [6.403, 1.818, 14.965], [-0.064, 3.665, 17.722], [6.916, 3.783, 16.002], [9.501, 1.166, 17.753], [2.067, 9.731, 14.449], [7.78, 5.429, 17.654], [2.126, 2.996, 16.323], [4.27, 3.264, 14.033], [3.463, 5.627, 18.072], [2.268, 5.434, 20.105], [7.054, 6.738, 13.033], [8.854, 4.438, 12.107], [0.895, 2.722, 20.716], [6.04, 5.746, 14.607], [2.495, 3.551, 18.408], [6.869, 9.853, 15.086], [0.041, 6.811, 12.734], [6.264, 5.97, 19.662]]}, "run_times": ["melt and quench of 2 cells with the learned potential PET-MAD, 64 runs (174 atoms): 2,103 to 5,799 s each on 4 vCPUs (AMD EPYC, Intel Xeon).", "r²SCAN relaxation, 127 runs (174 atoms): 125 to 728 s each on 16 vCPUs (AMD EPYC, Intel Xeon).", "HSE06 single point, 4 runs (174 atoms): 515 to 901 s each on 16 vCPUs (AMD EPYC)."]}